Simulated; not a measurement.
{"formula": "AuAsS", "space_group": "Pca2_1", "property": "refractive index and optical absorption", "method": {"name": "r²SCAN+rVV10 by independent particles, moved to HSE06's gap, without excitons, local fields, phonons or spin–orbit coupling", "program": "dft", "known_error": "In our tests on 54 crystals with direct gaps over 1.2 eV, it missed the refractive index measured below the gap by 3% on average, while Abbe numbers were about a quarter too high, and absorption near the edge was often only half the measured."}, "notes": ["Local fields would lower the index and the absorption most for light polarised perpendicular to its layers. In our tests on four layered semiconductors, that index less the one within the layers was 0.2 to 0.6 too high, so a large birefringence may be half the real one, and a small one many times too small or of the wrong sign. If p, d or f levels of Au form a band edge, spin–orbit coupling mixes them, which can brighten a weak or forbidden transition, though not one that parity forbids, and can shrink the spread between polarisations.", "Coordinates of k are in the reciprocal axes of the conventional cell."], "caution": "Some of these results are doubtful; see the notes after them.", "values": {"refractive_index_at_long_wavelengths": 3.74, "electronic_permittivity": 14.0, "refractive_index_at_589_nm": 4.86, "refractive_index_at_589_nm_by_polarisation": {"along a": 3.49, "along b": 5.21, "along c": 5.62}, "birefringence_at_long_wavelengths": 1.041, "birefringence_at_589_nm": 2.125, "abbe_number": null, "onset_of_direct_absorption_at_1_per_μm_eV": 1.2, "onset_above_band_gap_eV": 0.35, "onset_of_direct_absorption_at_10_per_μm_eV": 1.67, "direct_absorption_at_589_nm_per_μm": 40, "efficiency_of_an_ideal_solar_cell_0.5_μm_thick_by_direct_absorption_percent": 20.3}, "structure": {"cell": {"a": 7.948, "b": 5.825, "c": 5.666}, "sites": [["Au", "4a", 0.0016, 0.2494, 0], ["As", "4a", 0.0988, 0.1393, 0.4011], ["S", "4a", 0.0871, 0.6406, 0.1033]], "relaxed_in": "r²SCAN+rVV10", "starting_structure": "a calculated one from the Alexandria database"}, "ground_state": {"method": "r²SCAN+rVV10", "program": "dft", "energy_above_hull_meV_per_atom": 5, "magnetic_order": "none"}, "notes_on_the_results": {"notes": ["Every transition is moved up by 0.31 eV, which makes the least direct gap 1.18 eV, as in HSE06. The band gap in HSE06 is 0.85 eV, and without phonons nothing is absorbed between the two.", "The transition across r²SCAN+rVV10's least direct gap, at a point near k = (0, 0.41, 0.3), is weak: its Kane energy 2|p|²/m is 0.50 eV, as a mean over polarisations (0.00 along a, 1.2 along b and 0.27 along c). The first transition at that point whose mean Kane energy is 1 eV or more lies 1.29 eV higher.", "Some polarisation reaches 1 per μm at 1.18 eV, and at 1.43 eV all of them do, a spread of 0.25 eV. By axis, it is first reached at 1.43 eV along a, 1.18 eV along b and 1.25 eV along c.", "Up to 8 eV, the mean ε₂, smoothed, has peaks of 20 at 2.5 eV and 12 at 4.0 eV.", "Light of 589 nm lies above the direct gap, so the index there is the real part of a complex one, which we haven't tested and which can change fast with the wavelength. The mean index doesn't rise from 656 nm to 486, where it is 4.85 and 3.78, so it has no Abbe number.", "Sunlight (AM1.5G) offers 52.4 mA/cm² above the band gap of 0.85 eV, of which a film 500 nm thick on a mirror, with no reflection at its front, absorbs 39.7 by direct transitions. With only the radiative loss of a perfect absorber with that gap, a film's efficiency would be 20.3%.", "Spin–orbit coupling, which is left out, narrows the least direct gap by 0.09 eV, and may move the onsets by as much.", "The onsets share the error of HSE06's gap. In our tests on 27 semiconductors to which it gave under 1 eV, HSE06 missed the measured gap by 0.2 eV on average.", "The remaining notes are on the crystal's structure and ground state.", "At its size, the gap in r²SCAN+rVV10 is typically 20 to 40% too narrow, by our tests, and can be under half the real one."]}, "run_times": {"this_property": ["HSE06 single point with band energies (12 atoms, 64 k-points, bands at 4 k-points): 49 s on 16 vCPUs (AMD EPYC).", "r²SCAN+rVV10 single point with independent-particle optics, 2 runs (12 atoms, 144 k-points): 70 s (1 k-point for the optics, 18 empty bands) and 13 min (50 empty bands) on 4 vCPUs (AMD EPYC).", "Together these used 71 vCPU-minutes."]}}